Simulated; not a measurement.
{"film": "amorphous In–Ga oxide (In:Ga = 2:1)", "defect": "one N in place of an O", "series": "N atoms in place of O in amorphous In–Ga oxide (In:Ga = 2:1), from site to site", "method": "Plane-wave PAW DFT in our DFT code, at the one k-point (¼, ¼, ¼) and at the film's own fixed lattice. r²SCAN found the structures, with the middle of a smooth cutoff at 330 eV in the searches and then at 540 eV. HSE06, DD-PBE0 and HISS are single points at those structures, at 510 eV. DD-PBE0 has 1/ε∞ = 0.259 of exact exchange, by the film's calculated ε∞, and HISS is a double range-separated hybrid. An even number of electrons was relaxed without spin, and then tested for a lower magnetic state in r²SCAN, but not in the hybrids. \"HSE06, relaxed\" is no single point, but has each structure converged again in HSE06. At each charge DFT relaxed starting structures about the site. Where a first round of those gave a form of the wanted sort, with an even number of electrons, a learned potential proposed more. The lowest form of that sort was taken, which needn't be the lowest in the cell. Where hops were searched, it then settled, step by step, into any lower minimum that it reaches with its charge kept, either over less than 0.2 eV or, if that minimum is no hop away, by a way no higher than its lowest hop. The film wasn't annealed about it. At −1 it's the ion N³⁻ at the chosen O's site, or within 2.5 Å of it. At 0 that N has one hole, and at +1 it's bonded to a neighbouring O, wherever the two then lie. A lone N with two holes, or one that is bonded to several O, wasn't searched. A single hole counts as trapped if two atoms have at least 0.45 of its spin in r²SCAN, by Hirshfeld's moments. r²SCAN tends to spread a hole, and to distort the film too little about it. It may find none where a hybrid would, and the hybrids' single points may bind one too weakly. That, or a missed form, would make the correlation energy U too low. A formation energy has the Fermi level at the same method's conduction edge, counts N from ½N₂ and O from ½O₂ at rest, and has Kumagai and Oba's correction for a charge's images. A level (q/q′) is the Fermi level at which those charges' lowest forms tie. Unless they say otherwise, levels are counted from the same method's conduction edge in the perfect cell, with its atoms at rest, so a positive one is in the band. The valence edge is that cell's highest filled level, and a level under it means that the holes would rather be in the band. Two charges' forms may lie at different places, and what is calculated from both then includes the energy of that move. The edges are from a 2×2×2 mesh through Γ. Electrons that spread over more than a quarter of the atoms are the band's, and give no value. Atoms' charges and spins, lengths and harmonic wavenumbers are r²SCAN's, the last with all but the defect's own atoms held. A free energy adds the ideal gases, those atoms' modes and an O₂'s spin states, less the chosen O's three modes for each O of the film that those atoms include or replace, and no other change in the film's vibrations or edges. To see whether the glass itself had relaxed, each of r²SCAN's forms was undone and relaxed, which can miss a gain. A form one hop away wasn't, and may include one. It's the end of a hop that was recorded, and others may end lower. In, Ga and Zn count as bonded to O, F or N within 2.65, 2.35 and 2.5 Å, and to Cl within 0.35 more. Two anions are bonded within 2.1 Å, or 2.3 with Cl. A metal's count of O leaves out an added O₂. Its bond to O is broken or made if it passes that length by 0.15 Å on both sides. Coordinates are in Å from the middle of the defect's anions, or from the O that has most of a lone hole, as are a form's distances to the chosen site and to other forms. The film's change leaves out any atom that is added or taken out, with its bonds.", "film's_making": "The film is modelled by 8 cubic, periodic and stoichiometric cells of 180 atoms, with no surface and no hydrogen of their own. A learned potential cooled each from a melt, at 10 K/ps from 1,900 to 700 K, at no pressure. r²SCAN relaxed the cells to zero pressure, though a cube keeps a shear stress of about 1 GPa, and aged them: it put a vacancy (neutral, and +2) or a proton at each O, or a hydride beside each metal atom, relaxed, undid that and relaxed again, and kept any form that was over 0.04 eV lower with no O–O or metal–metal bond. A wider search can still find lower ones. A sputtered or ALD film isn't made so, and its structure may differ.", "known_errors": "At 30 sites of ten such defects in three compositions, r²SCAN's search was repeated with up to twice the starts and other random shakes. Of their 55 forms, 51 kept their energy within 0.05 eV. The other four differed by 0.3 to 0.5 eV (20 to 35% of r²SCAN's mean gap), two each way, so a search can miss a lower form. In cells four times as large, relaxed again in r²SCAN at the lower cutoff and with no new search, 55 formation energies moved by 0.13 eV, and 39 levels by 0.12 (root mean squares; both about 9% of that gap). Those of charged added O, of two holes and of two trapped electrons moved by up to 0.5. At the same structures, 16 r²SCAN levels differed in VASP by 0.04 eV, and 47 formation energies by 0.08 (root mean squares; 3 and 6% of that gap). From each method's conduction edge, 27 two-electron levels of added O, and of N, F or Cl in an O's place, lay on average 0.60 eV higher in r²SCAN than in the RPA with G₀W₀'s edge, and 0.42 higher in HSE06 (20 and 14% of G₀W₀'s gap). DD-PBE0's and HISS's differed from the RPA's by 2 and 4% of it (root mean squares).", "lab_check": "No energy or level of this defect in an amorphous film was compared with a measurement, so those and their trends with composition are unchecked. In crystals, the enthalpies of making Zn₃N₂, GaN and InN from their metals' oxides and N₂, with O₂ given off, were compared with measured ones, at 298 K and with r²SCAN's harmonic modes. HSE06's were 8% too low (0.39 eV for each N; a root mean square), which misses our bar of 0.2 eV, DD-PBE0's 8%, r²SCAN's 6% and HISS's 3%. HSE06's changes between metals were off by 22% of the measured changes, within our bar of 50%. In crystalline ZnO, the (0/−1) level's depth under the conduction edge was compared with a measured optical threshold. HSE06's was 45% too shallow (0.95 eV), which misses our bar of 0.3 eV, r²SCAN's 72%, DD-PBE0's 30% and HISS's 27%, though a threshold can overstate a level's depth. There HSE06 puts most of the neutral form's hole on N, as is observed. The level's change between oxides is unchecked. HSE06's gap of amorphous InGaZnO₄ is 21% under measured ones, and DD-PBE0's and HISS's are 8 to 9% over.", "cell": {"atoms": "In48 Ga24 O108", "side_Å": 13.15, "film's_density_g/cm³": 6.44}, "site": "cell 2, site 149 (In4), an O that was chosen at random, apart from its cell's others", "that_O_in_the_perfect_film": {"its_metals_(and_how_many_O_each_has)": "In at 2.08 Å (6 O), In at 2.14 Å (6 O), In at 2.15 Å (6 O), In at 2.40 Å (7 O)", "Bader_charge_e": -1.29, "electron's_potential_energy_over_the_mean_at_O_eV": 0.27, "atoms_within_3.5_Å_of_it_xyz": "O 0.00 0.00 0.00; In 1.58 1.35 0.13; In -0.98 -1.13 1.53; In -1.13 0.92 -1.59; In 0.24 -2.16 -1.03; O 0.06 -0.59 -2.62; O -1.85 -2.02 -0.17; O 0.68 -2.54 1.07; O 2.46 0.31 -1.67; O 0.25 2.82 -1.16; O -2.74 1.36 -0.31; O 0.58 -0.29 3.03; O 3.02 -0.14 1.00; O 0.87 2.54 1.73; O -2.15 0.36 2.50"}, "cell's_gap_eV": {"r²SCAN": 1.54, "HSE06": 2.53, "DD-PBE0": 3.31, "HISS": 3.49, "HSE06, relaxed": 2.58}, "calculated_static_permittivity_in_the_correction": 14.8, "charges": [{"charge": "+1", "starting_structures": "33", "it_is": "N bonded to an O", "bonds": ["O–N at 1.497 Å"], "its_anions": [{"atom": "O", "its_metals_(and_how_many_O_each_has)": "In at 2.16 Å (6 O), In at 2.27 Å (6 O), In at 2.60 Å (6 O)", "Bader_charge_e": -0.89}, {"atom": "N", "its_metals_(and_how_many_O_each_has)": "In at 2.13 Å (4 O), In at 2.14 Å (6 O), In at 2.20 Å (5 O)", "Bader_charge_e": -0.87}], "from_the_chosen_site_Å": 2.51, "film's_change": {"furthest_move": "In by 0.72 Å", "move_over_0.5_Å": "2 In and 1 Ga", "bonds_broken": "1 In–O and 1 Ga–O", "bonds_made": "5 In–O and 1 Ga–O"}, "atoms_within_3.5_Å_xyz": "O -0.06 0.20 0.72; N 0.06 -0.20 -0.72; In 1.50 -1.68 -0.18; In -1.74 -1.32 -0.88; In -1.47 1.82 0.83; In 0.97 1.35 -1.99; O 0.07 2.75 -0.50; In 1.60 0.79 2.15; O -2.80 0.31 0.05; O 2.67 -0.19 -1.39; Ga -0.88 -1.84 2.25; O 2.62 -0.91 1.44; O 0.49 -2.81 1.38; O -0.21 -2.85 -1.46; O -0.20 1.94 2.69; O -2.41 -2.19 0.90; O 2.60 2.03 0.72; O -2.06 -0.38 2.68", "its_own_atoms'_wavenumbers_cm⁻¹": [836, 626, 557, 446, 306, 271], "highest_filled_Kohn–Sham_level,_where_it's_over_the_valence_edge_and_lies_at_the_defect,_from_the_conduction_edge_eV": {"r²SCAN": -0.91, "HSE06": -1.8, "DD-PBE0": -2.57, "HISS": -2.66, "HSE06, relaxed": -1.77}, "formation_energy_eV": {"r²SCAN": 5.88, "HSE06": 5.96, "DD-PBE0": 6.33, "HISS": 6.73, "HSE06, relaxed": 6.02}, "of_which_the_images'_correction_in_r²SCAN_eV": 0.06, "to_add_for_a_free_energy_eV": {"against": "1 bar of N₂ and 0.2 bar of O₂", "100 °C": -0.05}}, {"charge": "0", "starting_structures": "8, of which 1 shared their charge with a band, or had no bond to hold it", "its_anions": [{"atom": "N", "its_metals_(and_how_many_O_each_has)": "In at 2.09 Å (5 O), In at 2.12 Å (5 O), In at 2.16 Å (5 O)", "Bader_charge_e": -1.11, "spin": 0.8}], "atoms_with_at_least_0.1_of_the_hole's_spin": [{"atom": "N", "its_metals_(and_how_many_O_each_has)": "In at 2.09 Å (5 O), In at 2.12 Å (5 O), In at 2.16 Å (5 O)", "Bader_charge_e": -1.11, "spin": 0.8, "is_the_defect's_own_atom": true}], "from_the_chosen_site_Å": 0.32, "film's_change": {"furthest_move": "O by 0.48 Å"}, "atoms_within_3.5_Å_xyz": "N 0.00 0.00 0.00; In 1.74 1.15 0.02; In -1.09 0.61 -1.71; In -0.88 -1.40 1.39; O 0.21 -0.99 -2.61; O -1.71 -2.32 -0.34; In 0.33 -2.66 -1.19; O -2.72 1.06 -0.44; O 0.83 -2.75 0.90; O 0.38 2.74 -1.28; O 1.04 2.35 1.64; O 0.70 -0.53 2.96; O 2.59 0.05 -1.75; O -2.04 0.09 2.40; O 3.17 -0.39 0.89; In -0.59 1.49 3.05", "formation_energy_eV": {"r²SCAN": 4.78, "HSE06": 4.77, "DD-PBE0": 4.77, "HISS": 4.79, "HSE06, relaxed": 4.78}}, {"charge": "−1", "starting_structures": "25", "it_is": "a nitride ion", "its_anions": [{"atom": "N", "its_metals_(and_how_many_O_each_has)": "In at 2.12 Å (5 O), In at 2.13 Å (4 O), In at 2.14 Å (5 O), In at 2.16 Å (5 O)", "Bader_charge_e": -1.51}], "from_the_chosen_site_Å": 0.25, "film's_change": {"furthest_move": "O by 1.26 Å", "move_over_0.5_Å": "2 O", "bonds_broken": "3 In–O", "bonds_made": "2 In–O and 1 Ga–O"}, "atoms_within_3.5_Å_xyz": "N 0.00 0.00 0.00; In -0.96 -1.11 1.54; In 0.77 -1.70 -1.02; In -1.04 1.11 -1.51; In 1.64 1.40 0.18; O 0.22 -0.29 -2.76; O 0.78 -2.53 1.09; O 2.62 0.35 -1.63; O -2.68 1.62 -0.25; O 0.44 2.98 -1.10; O 0.78 -0.13 3.11; O -1.99 0.49 2.59; O 3.17 -0.04 1.03; O 1.06 2.66 1.78; O -2.60 -2.12 0.67", "its_own_atoms'_wavenumbers_cm⁻¹": [640, 528, 495], "highest_filled_Kohn–Sham_level,_where_it's_over_the_valence_edge_and_lies_at_the_defect,_from_the_conduction_edge_eV": {"r²SCAN": -1.06, "HSE06": -1.92, "DD-PBE0": -2.69, "HISS": -2.75, "HSE06, relaxed": -1.98}, "formation_energy_eV": {"r²SCAN": 4.44, "HSE06": 4.16, "DD-PBE0": 3.84, "HISS": 3.92, "HSE06, relaxed": 4.11}, "of_which_the_images'_correction_in_r²SCAN_eV": 0.08, "to_add_for_a_free_energy_eV": {"against": "1 bar of N₂ and 0.2 bar of O₂", "100 °C": -0.05}}], "between_the_charges'_forms_in_r²SCAN_Å": {"+1 and 0": 2.5, "+1 and −1": 2.6, "0 and −1": 0.5}, "levels_from_the_conduction_edge_eV": {"(+1/−1)": {"r²SCAN": -0.72, "HSE06": -0.9, "DD-PBE0": -1.24, "HISS": -1.41, "HSE06, relaxed": -0.95}, "(+1/0)": {"r²SCAN": -1.1, "HSE06": -1.19, "DD-PBE0": -1.56, "HISS": -1.94, "HSE06, relaxed": -1.24}, "(0/−1)": {"r²SCAN": -0.34, "HSE06": -0.61, "DD-PBE0": -0.93, "HISS": -0.87, "HSE06, relaxed": -0.67}}, "those_levels_over_the_valence_edge_eV": {"(+1/−1)": {"r²SCAN": 0.82, "HSE06": 1.63, "DD-PBE0": 2.07, "HISS": 2.09, "HSE06, relaxed": 1.63}, "(+1/0)": {"r²SCAN": 0.44, "HSE06": 1.34, "DD-PBE0": 1.76, "HISS": 1.55, "HSE06, relaxed": 1.34}, "(0/−1)": {"r²SCAN": 1.2, "HSE06": 1.92, "DD-PBE0": 2.38, "HISS": 2.62, "HSE06, relaxed": 1.92}}, "correlation_energy_U,_the_second_electron's_level_less_the_first's_eV": {"r²SCAN": 0.76, "HSE06": 0.58, "DD-PBE0": 0.62, "HISS": 1.06, "HSE06, relaxed": 0.57}, "stablest_of_these_charges_at_the_conduction_edge,_before_any_hop": {"r²SCAN": "−1", "HSE06": "−1", "DD-PBE0": "−1", "HISS": "−1", "HSE06, relaxed": "−1"}, "those_methods_agree_on_it": true, "formation_energy_of_this_site's_bare_vacancy,_before_any_settling_elsewhere,_by_charge_eV": {"+2": {"r²SCAN": 2.84, "HSE06": 2.95, "DD-PBE0": 3.65, "HISS": 4.07, "HSE06, relaxed": 3.06}, "0": {"r²SCAN": 3.54, "HSE06": 3.28, "DD-PBE0": 3.33, "HISS": 3.79, "HSE06, relaxed": 3.28}}, "energy_of_filling_it_from_½N₂,_with_electrons_at_the_conduction_edge_eV": {"from charge 0 to −1": {"r²SCAN": 0.91, "HSE06": 0.88, "DD-PBE0": 0.51, "HISS": 0.13, "HSE06, relaxed": 0.83}, "from charge +2 to −1": {"r²SCAN": 1.6, "HSE06": 1.21, "DD-PBE0": 0.19, "HISS": -0.16, "HSE06, relaxed": 1.06}}, "note_on_the_runs": "A run of rough relaxations has up to four, with the time of all and the steps of the longest.", "run_times": ["rough r²SCAN relaxations of a search, in our DFT code, 33 runs (180 atoms): 133 to 2,630 s each on 4 vCPUs (AMD EPYC, Intel Xeon).", "relaxations with a learned potential, and not DFT, 2 runs (180 atoms): 8 to 10 s each on one shared H100.", "r²SCAN relaxation and single point, in our DFT code, 7 runs (180 atoms): 187 to 753 s each on 8 vCPUs (AMD EPYC, Intel Xeon).", "single points in HSE06, DD-PBE0, HISS, with the search for lower states, in our DFT code, 3 runs (180 atoms): 58 to 112 s each on one H100.", "HSE06 relaxation and single point, in our DFT code, 3 runs (180 atoms): 25 to 44 s each on one H100.", "r²SCAN force constants by finite differences, in our DFT code, 3 runs (180 atoms): 208 to 529 s each on 8 vCPUs (AMD EPYC, Intel Xeon).", "the molecule N₂ in each method, with its modes, in our DFT code (2 atoms): 376 s on 8 vCPUs (Intel Xeon).", "the molecule O₂ in each method, in our DFT code (2 atoms): 82 s on one H200.", "rough r²SCAN relaxations of a search, in our DFT code (180 atoms): 46 s on 8 vCPUs (AMD EPYC).", "single points in HSE06, DD-PBE0, HISS, with the search for lower states, in our DFT code (180 atoms): 37 s on one H200.", "HSE06 relaxation and single point, in our DFT code (180 atoms): 24 s on one H200.", "single points in r²SCAN, HSE06, DD-PBE0, HISS, with the search for lower states, in our DFT code (180 atoms): 130 s on one H200.", "single points in HSE06, with the search for lower states, in our DFT code (180 atoms): 37 s on one H200."]}